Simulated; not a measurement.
{"formula": "Sc6Zn23Si", "space_group": "Fm-3m", "property": "optical response and colour of a metal", "method": {"name": "r²SCAN", "program": "dft", "known_error": "In our tests on 21 metals, its reflectance near 633 nm missed the measured one by 4 percentage points in the median, but by 19 to 28 in copper, TiN and AuAl₂, and in an earlier test by 38 in VN."}, "notes": ["The spectrum is that of independent particles, without local fields or spin–orbit coupling. The free electrons' damping isn't calculated, but taken as 0.1 eV. The transitions between bands are smeared by 0.1 eV, and their lifetimes, which would smooth peaks and dips, are left out.", "A reflectance is a flat surface's at normal incidence, and the colour is that of its mirror reflection in daylight. They and ε are means over polarisations. The film is free-standing and has that mean ε, and the sunlight is AM1.5G. The sphere is far smaller than the wavelength, and a value for a range is a mean over photon energy. The dip is the lowest clear local minimum from 390 to 750 nm, and its place is only rough.", "The lowest plasmon is taken as the first energy at which ε₁ rises through zero with an ε₂ under 2, or under 5 if that zero is sharp. The strongest peak of energy loss can lie far higher. Over 8 eV ε₁ often grazes zero, so the plasmon can be many eV wide, and another zero could have counted. Its energy hasn't been tested against measurement."], "structure": {"cell": {"a": 12.308}, "sites": [["Sc", "24e", 0.2881, 0, 0], ["Zn", "4a", 0, 0, 0], ["Zn", "24d", 0, 0.25, 0.25], ["Zn", "32f", 0.1237, 0.1237, 0.1237], ["Zn", "32f", 0.3338, 0.3338, 0.3338], ["Si", "4b", 0.5, 0.5, 0.5]], "relaxed_in": "r²SCAN", "starting_structure": "a guess, made by putting other elements into another crystal's structure, and relaxing or resizing it with learned potentials"}, "values": {"unscreened_plasma_energy_of_free_electrons_eV": 3.25, "lowest_plasmon_eV": 13.3, "interband_onset_eV": null, "reflectance_percent": {"450 nm": 53, "550 nm": 55, "633 nm": 60, "650 nm": 59}, "permittivity_at_633_nm": {"ε1": -4.3, "ε2": 23}, "dip_in_reflectance": {"wavelength_nm": 510, "reflectance_percent": 51}, "interband_ε2": {"0.5 eV": 100, "0.75 eV": 77, "1 eV": 51, "1.25 eV": 33, "1.5 eV": 23, "2 eV": 22, "3 eV": 18, "5 eV": 8.6}, "plasmonic_quality_−ε1/ε2_at_633_nm": 0.18, "colour_CIELAB": {"L*": 79, "a*": 4, "b*": 3, "C*": 5}, "sunlight_absorbed_by_an_opaque_piece_percent": 37, "daylight_through_a_10_nm_film_percent": 24, "absorption_of_a_small_sphere_in_water_um2_per_um3": {"400 to 700 nm": 14, "700 to 1350 nm": 4.8}, "mean_interband_ε2_from_800_to_2500_nm": 54}, "ground_state": {"method": "r²SCAN", "program": "dft", "energy_above_hull_meV_per_atom": 0, "magnetic_order": "none"}, "notes_on_the_results": {"notes": ["The mean ε₁ first rises through zero at 2.42 eV, but with an ε₂ of 17 that is too damped to count as a plasmon. The lowest zero that is sharp, or has little loss, is the plasmon at 13.30 eV.", "The mean ε₂ of the transitions between bands is already over 1 at 0.3 eV, the lowest energy that is looked at, so no onset is given. A clear window, in which it stays under 1 just above the plasmon, is looked for only where the plasmon lies under 5 eV.", "The absorption of a small sphere of it in water has no strong, clear peak between 0.5 and 5 eV, but rises to 51 μm² per μm³ by 5 eV. The sphere's plasmon needs ε₁ near −3.5 and a small ε₂."]}, "run_times": {"this_property": ["r²SCAN single point with independent-particle optics (30 atoms, 5×5×5 k-mesh, 344 bands, k·p interpolation between the k-points): 3.8 min on 4 vCPUs (Intel Xeon)."]}}